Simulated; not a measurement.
{"formula": "Sr4ZnN", "space_group": "C2/m", "property": "Bader charges", "method": {"name": "r²SCAN+rVV10, with Bader's analysis of the density", "program": "our DFT code", "known_error": "In our tests on over 100 crystals, our DFT code's and VASP's mean charges of an element differed by 0.01 e in the median, and by about 0.3 e at most, in perchlorates, where our DFT code's match a calculation with all the electrons."}, "notes": ["Sites are numbered by element in the order of the structure's list, and are given only where an element's atoms differ by 0.05 e or more.", "A Bader charge is not an oxidation state: in a salt it's usually smaller, and in an alloy it also counts how the atoms share the space.", "Our own script averages the atoms' charges, and gives any maximum of the density on a bond between two like atoms of a non-metal or metalloid to those atoms.", "Electrons between the atoms, as in an electride, count as an atom's unless the density has a maximum there."], "structure": {"cell": {"a": 15.296, "b": 5.259, "c": 11.7, "beta": 116.13}, "sites": [["Sr", "4i", 0.0794, 0, 0.4348], ["Sr", "4i", 0.1088, 0, 0.9151], ["Sr", "4i", 0.2871, 0, 0.7575], ["Sr", "4i", 0.3962, 0, 0.3025], ["Zn", "4i", 0.2904, 0, 0.4853], ["N", "4i", 0.104, 0, 0.7022]], "relaxed_in": "r²SCAN+rVV10", "starting_structure": "a calculated one from the Alexandria database"}, "values": {"mean_charges_e": {"Sr": 0.9, "Zn": -1.55, "N": -2.07}, "charges_of_unlike_sites_e": {"Sr1": 1.24, "Sr2": 0.28, "Sr3": 1.12, "Sr4": 0.98}, "mean_basin_volumes_Å3": {"Sr": 35.5, "Zn": 45.5, "N": 23.7}}, "ground_state": {"method": "r²SCAN+rVV10", "program": "our DFT code", "energy_above_hull_meV_per_atom": 101, "magnetic_order": "none"}, "run_times": {"this_property": ["Our DFT code, r²SCAN+rVV10 single point with Bader charges (12 atoms, 240 k-points): 26 s on 16 vCPUs (Intel Xeon)."]}}